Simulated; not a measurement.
{"formula": "Ce7TcBr12", "space_group": "R-3", "property": "magnetic ground state among collinear orders", "method": {"name": "r²SCAN+U (U = 1 eV on Ce)", "program": "dft", "known_error": "On oxides and halides of Ce and uranium we have tested it on only two measured magnets, which are too few to give its error."}, "notes": ["The moments are spins alone, and a site's is that within a sphere whose radius is about 0.4 of its atom's shortest bond. That holds only a third to three quarters of a 4d or 5d ion's spin.", "A label such as Ce1 counts that element's sites, in the structure's order."], "caution": "Some of these results are doubtful; see the notes after them.", "structure": {"cell": {"a": 15.339, "c": 10.851}, "sites": [["Ce", "3a", 0, 0, 0], ["Ce", "18f", 0.0405, 0.1655, 0.3531], ["Tc", "3b", 0, 0, 0.5], ["Br", "18f", 0.021, 0.5826, 0.1592], ["Br", "18f", 0.0443, 0.1745, 0.8318]], "relaxed_in": "r²SCAN+U (U = 1 eV on Ce)", "starting_structure": "a calculated one from the Alexandria database"}, "values": {"magnetic_order": "antiferromagnetic", "kind_of_order_is_decided_in_this_method": true, "net_moment_μB_per_formula_unit": 0.0, "site_moments_μB": {"Ce1": [1.45, -1.45], "Ce2": [1.17, -1.17], "Tc": [0.37, -0.37]}, "list_of_orders": [{"order": "the ground state's order (spins opposed in none of the Ce2–Ce2 pairs at 3.94 Å, none of the Ce1–Ce2 pairs at 4.43 Å, 2/3 of the Ce2–Ce2 pairs at 4.67 Å and all of the Ce2–Tc pairs at 2.79 Å)", "energy_meV_per_magnetic_atom": -27}, {"order": "spins opposed in none of the Ce2–Ce2 pairs at 3.94 Å, all of the Ce1–Ce2 pairs at 4.43 Å, 2/3 of the Ce2–Ce2 pairs at 4.67 Å and all of the Ce2–Tc pairs at 2.79 Å", "energy_meV_per_magnetic_atom": -19.6}, {"order": "Ce opposed to Tc (spins opposed in none of the Ce2–Ce2 pairs at 3.94 Å, none of the Ce1–Ce2 pairs at 4.43 Å, none of the Ce2–Ce2 pairs at 4.67 Å and all of the Ce2–Tc pairs at 2.79 Å)", "energy_meV_per_magnetic_atom": -8.6}, {"order": "spins opposed in none of the Ce2–Ce2 pairs at 3.94 Å, all of the Ce1–Ce2 pairs at 4.43 Å, none of the Ce2–Ce2 pairs at 4.67 Å and all of the Ce2–Tc pairs at 2.79 Å", "energy_meV_per_magnetic_atom": 0}, {"order": "spins opposed in all of the Ce2–Ce2 pairs at 3.94 Å, half of the Ce1–Ce2 pairs at 4.43 Å, all of the Ce2–Ce2 pairs at 4.67 Å and half of the Ce2–Tc pairs at 2.79 Å (0.2 μB on Tc)", "energy_meV_per_magnetic_atom": 28}]}, "ground_state": {"method": "r²SCAN+U", "program": "dft", "energy_above_hull_meV_per_atom": 0}, "notes_on_the_results": {"notes": ["By their coarse meshes of k-points, the list's energies can be several meV off.", "The lowest calculated mixture of competing phases rests on the fitted energy of Ce, with which that metal's compounds are usually off by 0.1 eV for each of its atoms, and seldom by over 0.3. Alloys and other metal-rich compounds of Ce are left out in r²SCAN+U, and one of them might lower the mixture.", "Spins are parallel out to 4.46 Å, and opposed in 2/3 of the Ce2–Ce2 pairs at 4.66 Å and in none at 5.58 Å.", "This is the lowest state found from 31 collinear starts. The list's distances and energies, per Ce, are from rougher runs with fewer k-points, on the structure relaxed from parallel spins. With the two compared states relaxed and with the full k-points, this state lies 8.8 meV per Ce below the state that parallel spins led to. Some spins of a parallel start turned over by themselves, so there is no relaxed parallel state to compare with. The list leaves out further states, from +3.9 up.", "The electrons with a U may settle in several states, and this is the lowest that a search found in this cell. The moment on Ce is the spin alone, without the orbital moment, which opposes the spin and is usually larger. A run that starts from free atoms' orbitals, with high parallel spins, ends instead in another metallic state. That lies 24 meV per atom above the lowest state that a search of the orbitals finds, with both on a starting guess that a learned potential had relaxed and DFT hadn't.", "The ground state's Fermi level lies less than 0.1 eV above a gap of about 0.7 eV, with 2 electrons between them for every 40 atoms.", "The crystal comes out as a metal with its U, which suits insulators: a U favours moments, and an order of charges or orbitals that would open a gap can be missed."]}}